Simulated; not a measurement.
{"formula": "GaTaO4", "space_group": "Pbcn", "property": "relaxed structure and formation energy", "method": {"name": "r²SCAN", "program": "dft", "known_error": "On oxides and halides in our tests, it missed measured formation enthalpies by 0.07 eV per atom and volumes by 1% on average. Its competing phases and elements may have used any of our builds. Put on one zero, their energies agreed within 0.13 meV per atom in nine of ten, but about one magnetic run in fifty ended in another state."}, "notes": ["A learned potential took the relaxation's first steps, and DFT finished it. No distortion of lower symmetry was looked for, except any that an order of spins or orbitals brings, so the crystal may be unstable against one.", "The values with spin–orbit coupling rest on a further run, with no atom moved. All the others leave it out.", "The hull is built from a list of measured and predicted phases of these elements, in the same method. Most of those were relaxed by a learned potential and then loosely by DFT, which in a few left the potential's cell as it was.", "In our tests the cohesive energies of 22 transition metals missed by 0.4 eV per atom on average, and a compound carries its elements' errors in proportion.", "A label such as O1 counts that element's sites, in the structure's order.", "The formation energy is relative to α-Ga, bcc Ta and O₂ molecules.", "In a wide-gap oxide of Ti, V, Nb, Ta, Mo or W, the gap in r²SCAN is typically 0 to 15% below the measured edge of absorption, by our tests."], "values": {"formation_energy_eV_per_atom": -2.669, "energy_above_hull_meV_per_atom": 18, "cohesive_energy_eV_per_atom": 6.36, "band_gap_eV": 3.55, "gap_is_direct": false, "least_direct_gap_eV": 3.62, "density_g_per_cm3": 8.26, "volume_Å3_per_atom": 10.55, "magnetic_order": "none", "formation_energy_with_spin_orbit_eV_per_atom": -2.667, "band_gap_with_spin_orbit_eV": 3.54, "least_direct_gap_with_spin_orbit_eV": 3.61, "dimensions_of_bonding": 3, "is_polar": false, "nearest_neighbours_Å": {"Ta–O": 1.91, "Ga–O": 1.94}, "neighbours": {"Ga": "6 O (2 at 1.94, 2 at 1.97 and 2 at 2.00 Å) [GaO₆ octahedron, angles 86 to 95°]", "Ta": "6 O (2 at 1.91, 2 at 2.01 and 2 at 2.09 Å) [TaO₆ octahedron, angles 80 to 97°]", "O1": "1 Ga at 1.97 Å and 2 Ta at 2.01 and 2.09 Å", "O2": "1 Ta at 1.91 Å and 2 Ga at 1.94 and 2.00 Å"}, "shortest_distances_of_other_pairs_Å": {"Ga–Ga": 2.88, "Ga–Ta": 3.05, "Ta–Ta": 3.79}, "lowest_mixture_of_other_formulas": [{"formula": "Ta2O5", "space_group": "C2/c", "share_of_atoms": 0.583, "formation_energy_eV_per_atom": -3.09, "structure_is_by_analogy": true}, {"formula": "Ga2O3", "space_group": "C2/m", "share_of_atoms": 0.417, "formation_energy_eV_per_atom": -2.087, "structure_is_from": "the Materials Project"}], "energy_above_that_mixture_meV_per_atom": 3}, "measured": ["Measured on GaTaO4 (P2/c): band gap 4.61 eV (powder, diffuse reflectance)."], "structure": {"cell": {"a": 4.504, "b": 11.585, "c": 4.851}, "sites": [["Ga", "4c", 0, 0.0667, 0.25], ["Ta", "4c", 0, 0.3297, 0.25], ["O", "8d", 0.2298, 0.191, 0.0752], ["O", "8d", 0.2411, 0.0599, 0.5819]], "relaxed_in": "r²SCAN", "before_relaxation": {"source": "a guess, made by putting other elements into another crystal's structure, and relaxing or resizing it with learned potentials", "space_group": "Pbcn", "cell": {"a": 4.499, "b": 11.601, "c": 4.847}, "sites": [["Ga", "4c", 0, 0.0673, 0.25], ["Ta", "4c", 0, 0.3303, 0.25], ["O", "8d", 0.2293, 0.1911, 0.0744], ["O", "8d", 0.2407, 0.0598, 0.5819]]}}, "notes_on_the_results": {"notes": ["Through its 6 O, Ga shares edges with 2 Ga and 1 Ta, and corners with 6 Ta. Through its 6 O, Ta shares an edge with 1 Ga, and corners with 6 Ga and 4 Ta (Ta–O–Ta 135°).", "The crystal lies 18 meV per atom above another structure of this formula, one built by analogy with a form of InTaO₄, in space group P2/c. That structure has a formation energy of −2.687 eV per atom and 10.6 Å³ per atom, and is listed with 12 atoms in its primitive cell. On its own mesh of k-points, that structure's gap is 4.1 eV in r²SCAN.", "The relaxed crystal is itself among the listed phases, one built by analogy with a form of AlTaO₄.", "No moments survive from a start with parallel spins.", "The band gap is indirect, from a point near k = (0.37, 0, 0) to Γ. The least direct gap lies at Γ. Here k is in the reciprocal axes of the conventional cell."]}, "run_times": {"relaxation_and_ground_state": ["The learned potential PET-MAD, first guess at the structure, which DFT may not use (24 atoms): 9 s on 4 vCPUs (Intel Xeon).", "r²SCAN single point, 2 runs (24 atoms): 14 s (24 k-points) and 20 s (40 k-points, spin-polarised) on 4 vCPUs (AMD EPYC).", "r²SCAN single point (24 atoms, 168 k-points): 6 s on 16 vCPUs (AMD EPYC).", "r²SCAN relaxation (24 atoms, 40 k-points, 5 steps): 9 s on 16 vCPUs (AMD EPYC).", "r²SCAN single point with band energies (24 atoms, 40 k-points, bands at 79 k-points): 10 s on 16 vCPUs (AMD EPYC).", "r²SCAN single point with band energies (24 atoms, 40 k-points, bands at 10 k-points): 21 s on 4 vCPUs (AMD EPYC).", "r²SCAN+SOC single point with band energies (24 atoms, 24 k-points, bands at 13 k-points): 13 s on 16 vCPUs (AMD EPYC).", "Together these used 14 vCPU-minutes."]}}